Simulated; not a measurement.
{"formula": "Ba2SrWO6", "space_group": "R-3", "property": "effective masses", "method": {"name": "r²SCAN without spin–orbit coupling or phonons, as the bare bands' conductivity masses, averaged over each edge's carriers at 300 K", "program": "The DFT code and BoltzTraP2 26.3.1"}, "notes": ["A carrier's mass is the harmonic mean over directions.", "The distance to the next band is the least at one k-point, among the states within 0.1 eV of the edge.", "Coordinates of k are in the reciprocal axes of the conventional cell.", "The remaining notes are on the crystal's structure and ground state.", "In a wide-gap oxide of Ti, V, Nb, Ta, Mo or W, the gap in r²SCAN is typically 0 to 15% below the measured edge of absorption, by our tests."], "caution": "Some of these results are doubtful; see the notes after them.", "structure": {"cell": {"a": 6.124, "c": 14.635}, "sites": [["Ba", "6c", 0, 0, 0.2525], ["Sr", "3a", 0, 0, 0], ["W", "3b", 0, 0, 0.5], ["O", "18f", 0.0443, 0.4613, 0.2426]], "relaxed_in": "r²SCAN", "starting_structure": "a calculated one from the Materials Project"}, "values": {"electron_mass_mₑ": 0.89, "electron_masses_by_direction_mₑ": {"in the ab plane": 0.91, "along c": 0.87}, "electron_density_of_states_mass_mₑ": 2.1, "effective_density_of_conduction_states_at_300_K_per_cm3": 7.6e+19, "conduction_bottom_at": "zone-boundary point k = (0, 0.5, 1)", "distance_to_the_next_conduction_band_eV": 0.78, "hole_mass_mₑ": 4.8, "hole_masses_by_direction_mₑ": {"in the ab plane": 4.6, "along c": 5.2}, "hole_density_of_states_mass_mₑ": 18, "effective_density_of_valence_states_at_300_K_per_cm3": 1.9e+21, "valence_top_at": "zone-boundary point k = (0, 0.5, 1)", "distance_to_the_next_valence_band_eV": 0.06}, "ground_state": {"method": "r²SCAN", "program": "dft", "energy_above_hull_meV_per_atom": 0, "magnetic_order": "none"}, "notes_on_the_results": {"on_the_method": {"known_error": "We have no test on bands as narrow as its holes', whose masses depend strongly on the functional, and whose real carriers often hop as small polarons, while in our tests the electrons' masses of 12 semiconductors were 8% off HSE06's."}}, "run_times": {"this_property": ["r²SCAN single point with band energies, 2 runs (10 atoms, 4×4×4 k-mesh): 5 s (bands at 1 k-point) and 13 s (bands at 60 k-points) on 4 vCPUs (Intel Xeon).", "r²SCAN single point with band energies, 4 runs (10 atoms, 4×4×4 k-mesh): from 11 s (bands at 262 k-points) to 18 s (bands at 320 k-points) on 16 vCPUs, summing to 56 s.", "BoltzTraP2, band interpolation and Boltzmann transport (10 atoms, 9 bands, 585 irreducible k-points): 10 s on 4 vCPUs (AMD EPYC).", "Together these used 17 vCPU-minutes."]}}